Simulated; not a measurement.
{"formula": "CaPt3Ga2", "space_group": "P6/mmm", "property": "surface energy and work function", "of": {"face": "(0 0 0 1)", "terminations": ["CaGa2, with 3 Pt at 1.97 Å beneath it as cut", "3 Pt, with CaGa2 at 1.97 Å beneath it as cut"]}, "method": {"name": "r²SCAN on a slab", "program": "dft", "known_error": "In our r²SCAN tests, work functions were 0.2 eV too low on average and up to 0.7 (37 faces of 16 crystals), and five elements' mean surface energies within 21% of measurement; compounds' are untested."}, "notes": ["The surface stress is rough: in our test on one face of a metal, it went from 0.8 to 1.9 N/m with the mesh and the thickness.", "The cut breaks 22.1 Ca–Pt (3.42 Å), 22.1 Pt–Ga (2.55 Å) and 3.7 Ca–Ca (3.94 Å) bonds per nm², for the two new faces together.", "The slab's two sides differ, so its energy and stress are their means, and any pair of numbers is in the order of the terminations.", "The slab is bare and stoichiometric. A learned potential (PET-OMat) chose its cut and starting positions, from which r²SCAN relaxed it, with its middle held. A reconstruction may have been missed, and no other thickness was tried.", "The values leave out spin–orbit coupling."], "caution": "Some of these results are doubtful; see the notes after them.", "values": {"mean_surface_energy_J_per_m2": 1.54, "work_function_eV": [4.24, 5.02], "mean_tensile_surface_stress_averaged_over_directions_N_per_m": 1.9, "outer_atoms_move_out_from_slab_middle_A": [{"Ca": -0.4, "Ga": 0.09}, {"Pt": -0.1}]}, "structure": {"cell": {"a": 5.597, "c": 3.936}, "sites": [["Ca", "1a", 0, 0, 0], ["Pt", "3g", 0.5, 0, 0.5], ["Ga", "2c", "1/3", "2/3", 0]], "relaxed_in": "r²SCAN", "starting_structure": "a calculated one from the Open Quantum Materials Database", "slab": {"atoms": 24, "thickness_A": 15.7, "surface_cell": {"a": 5.6, "b": 5.6, "gamma": 120.0}}}, "ground_state": {"method": "r²SCAN", "program": "dft", "energy_above_hull_meV_per_atom": 0, "magnetic_order": "none"}, "notes_on_the_results": {"notes": ["Another cut of this face, which the learned potential puts about as low or lower, wasn't calculated to the end or failed a check."]}, "run_times": {"this_property": ["The learned potential PET-OMat, first guess at the structure, which DFT may not use (6 atoms): 10 s on 4 vCPUs (AMD EPYC).", "The learned potential PET-OMat, screening and relaxations of candidate slabs, 3 runs (at most 112 atoms): from 37 s (1 face) to 4.0 min (11 faces) on 16 vCPUs, summing to 5.8 min.", "r²SCAN relaxation in a fixed cell, 7 runs (cell with vacuum): from 20 s (18 atoms, 70 k-points, 5 steps) to 2.9 min (60 atoms, 16 k-points, 5 steps) on 16 vCPUs, summing to 7.5 min.", "r²SCAN single point, 10 runs: from 20 s (18 atoms, 140 k-points, cell with vacuum) to 2.6 min (48 atoms, 60 k-points, cell with vacuum) on 16 vCPUs, summing to 13 min.", "r²SCAN single point, 3 runs (6 atoms): from 17 s (1,700 k-points) to 1.7 min (1,920 k-points) on 4 vCPUs (Intel Xeon), summing to 3.0 min.", "Together these used 7.1 vCPU-hours.", "These runs were for 7 cuts of its faces together."]}}